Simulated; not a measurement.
{"material": "amorphous SiO₂/largely crystalline HfO₂ with an oxide layer of Nb, at 10.9×10¹⁴ cations/cm²", "family": "thinner and thicker dipole layers between amorphous silica and largely crystalline hafnia", "design": {"dopant": "Nb", "codopant": null, "share": 50, "cations": 12}, "added_cations_1e14_per_cm2": {"Nb": 10.88}, "method": "Learned potentials made this structure. NEP89 quenched the two films, and PET-MAD relaxed them, and then, with every mass set to 25 u, melted the middle of the stack at 5000 K, held it at 3200 K for 4.5 ps, cooled it to 1400 K in 9 ps and then to 100 K, and relaxed it. r²SCAN at 500 eV (PAW, Γ point, dipole correction) then relaxed it for up to 12 steps, towards 0.12 eV/Å. Atoms tagged 0 stayed where the potentials put them, and those tagged 2 moved as one body. The undoped stacks' and crystalline oxides' values were calculated beforehand in the DFT code, with the same PAW files. A threshold shift is the vacuum step of a blank, which is the same stack with a layer of HfO₂, less this stack's. The blank's layer has as many cations as this one. What HSE06 adds to the blank is taken from a blank with eight. No cell was tested for whether bonds still join the silica to the hafnia.", "check_against_measurements": "At this dose the method failed its check. With La, Al and Y, mean shifts from the blank were 0.37 V off, where predicting no shift gives 0.29, though the three came out in the measured order. From the stack with no layer, which wasn't the check's zero, they were 0.20 V off. The measured values were interpolated or scaled from other doses, and the other elements and quantities are unchecked at this one. No measured shift was compared for Nb.", "limits": "There is no silicon channel, gate metal or fixed charge, and the layer was put at the interface by hand. The potentials have no explicit long-range electrostatics. PET-MAD's energies favour large dipoles more than r²SCAN's do, so it probably exaggerates differences between layers. The slab's free faces can set its gap. The melt's height is fixed by an assumed volume for each oxide, which the added thickness mostly repeats.", "note": "This is one small glass. Its step scatters from glass to glass by 0.6 to 1.2 V, depending on the layer, so only the mean of many is a prediction. A state's shares are as the DFT code divides it among the atoms, and another division would give other shares.", "zero_of_the_shifts": "The blank only adds HfO₂ to HfO₂, which should shift nothing, yet its vacuum step lies 0.41 ± 0.05 V from that of the stack with no layer, for an unknown cause. So the zero of these shifts is unsure by about that much, and those from the blank were mostly more negative than the measured ones.", "threshold_shift_of_all_cells_V": {"mean": -0.447, "standard_error": 0.063, "cells": 127, "mean_from_the_stack_with_no_layer": -0.03}, "r2SCAN": {"vacuum_step_hafnia_less_silica_eV": -0.664, "slab_gap_eV": 2.75, "highest_filled_state_shares": {"O": 0.96, "Si": 0.0, "Hf": 0.04, "Nb": 0.0}, "lowest_empty_state_shares": {"O": 0.3, "Si": 0.01, "Hf": 0.02, "Nb": 0.67}, "threshold_shift_V": -1.226, "largest_force_left_eV_per_angstrom": 0.093, "dopants": {"Nb": {"effective_coordination_number": 4.61, "oxygen_bond_angstrom": 1.904, "share_of_its_oxygens_on_Si": 0.19, "share_of_its_oxygens_on_Hf": 0.53}}, "Si_O_Si_bridges": 43, "oxygens_on_one_Si": 10, "O_O_bonds": 0}, "structure_from_the_learned_potentials": {"cell_angstrom": [10.5, 10.5, 31.0], "elements": "O Si O O O O O O Si Si O O O Si O O O Si O O Si O O O Si Si O Si Si Si Si O O O O O O Si Si O Si O Si O O O O O Si Si O O O Si O O O Si O O Si O Si O O Si Si O O O O O Hf O O O Hf O O O O O O O O O Hf O Hf O O O O O O O Hf O O O O O Hf O Hf O O O Hf O Hf Hf Hf O O O Hf O Hf Hf O O O Hf Hf O Hf O Hf O O Hf O O O Hf O Hf Hf Hf O Hf O O Nb O Nb O O O O O O O O O O O O O O Nb O O Nb Nb Nb Nb O Nb Nb O O O Nb O O O O Nb O Nb O O O O", "tags": "110000110001111101010001101100011000100010010101110001001001010101101000212111222211222212122122111221111212222212121111211221222122111112122111111111111111111111111111111111111111111111", "positions_angstrom": [[8.537, 4.609, 12.53], [0.801, 1.107, 9.108], [7.84, 9.416, 5.502], [8.157, 5.403, 7.291], [1.144, 0.239, 5.749], [3.814, 4.537, 5.489], [5.464, 9.361, 10.322], [6.428, 1.207, 9.897], [5.002, 1.686, 6.024], [2.759, 5.348, 6.452], [5.724, 2.92, 5.278], [9.918, 6.209, 14.956], [4.196, 0.824, 11.317], [2.609, 0.473, 11.465], [6.715, 5.651, 11.296], [6.44, 7.319, 9.396], [7.448, 3.324, 8.8], [8.338, 5.523, 11.209], [1.737, 1.59, 7.871], [2.478, 9.748, 12.513], [8.158, 5.497, 5.664], [0.932, 2.723, 5.551], [3.029, 6.828, 5.87], [8.998, 4.971, 9.799], [8.987, 8.533, 10.946], [9.995, 9.21, 8.554], [10.28, 8.531, 9.981], [1.284, 3.014, 11.23], [6.322, 9.556, 6.068], [4.019, 7.942, 6.486], [8.679, 4.283, 8.342], [4.518, 5.696, 10.0], [8.964, 6.993, 11.434], [1.177, 5.092, 6.351], [6.14, 9.698, 7.686], [0.122, 8.522, 5.506], [0.315, 3.73, 12.277], [4.744, 5.787, 8.348], [5.435, 4.437, 5.733], [9.903, 0.354, 8.604], [4.021, 4.242, 10.644], [5.652, 0.36, 5.408], [0.051, 3.935, 6.129], [4.39, 4.279, 12.209], [9.838, 3.474, 7.523], [4.891, 3.244, 9.732], [8.956, 8.503, 7.542], [1.815, 0.222, 10.067], [9.466, 3.451, 13.132], [6.078, 2.459, 8.942], [4.578, 7.365, 7.923], [5.369, 8.294, 5.654], [9.338, 4.465, 5.175], [6.537, 8.91, 9.099], [8.583, 6.984, 5.264], [2.973, 9.179, 6.395], [0.397, 2.391, 10.019], [1.333, 9.26, 6.352], [5.412, 1.902, 7.57], [2.426, 3.974, 10.58], [9.041, 8.372, 5.92], [1.986, 1.83, 12.089], [1.845, 1.586, 6.251], [3.733, 6.547, 17.387], [5.596, 4.886, 7.295], [3.89, 4.159, 13.741], [5.716, 0.35, 11.064], [3.397, 1.702, 5.842], [8.77, 2.004, 12.934], [3.217, 5.222, 8.035], [0.969, 8.95, 7.909], [6.674, 5.241, 5.034], [6.475, 7.804, 25.539], [5.159, 4.494, 17.041], [10.431, 6.065, 25.913], [4.4, 6.14, 22.313], [6.343, 0.661, 18.704], [6.535, 9.829, 22.005], [2.373, 9.562, 25.96], [5.178, 9.553, 25.909], [2.692, 4.306, 24.136], [10.472, 4.317, 23.949], [9.806, 1.929, 16.772], [8.183, 5.493, 19.601], [2.374, 6.056, 25.954], [7.948, 0.807, 24.148], [6.474, 0.804, 25.536], [7.62, 9.558, 25.966], [8.559, 4.414, 21.477], [10.478, 0.808, 23.953], [8.817, 7.684, 17.397], [10.424, 2.569, 25.903], [2.697, 0.806, 24.145], [3.864, 9.556, 22.086], [5.228, 7.798, 23.951], [7.95, 7.811, 24.155], [3.31, 4.637, 18.11], [2.771, 3.949, 21.198], [6.631, 1.362, 20.535], [5.221, 4.303, 23.943], [2.368, 2.56, 25.955], [4.422, 0.35, 19.71], [5.059, 0.679, 21.754], [4.741, 4.733, 19.57], [10.468, 9.536, 19.102], [10.48, 7.822, 23.96], [9.454, 7.953, 19.934], [7.944, 4.312, 24.143], [3.812, 6.055, 24.426], [7.615, 2.558, 25.954], [9.062, 6.061, 24.439], [1.224, 4.31, 25.533], [10.311, 7.839, 21.849], [5.227, 0.8, 23.948], [9.238, 9.496, 22.356], [5.177, 6.049, 25.905], [5.309, 7.952, 21.829], [6.939, 6.691, 15.321], [2.975, 9.161, 19.862], [6.636, 4.514, 18.734], [5.173, 2.556, 25.902], [7.017, 9.324, 18.715], [10.434, 9.76, 17.05], [1.23, 7.811, 25.543], [1.224, 0.81, 25.537], [6.659, 4.029, 20.912], [3.813, 9.557, 24.431], [7.62, 6.054, 25.964], [9.057, 2.562, 24.429], [3.249, 2.678, 18.542], [10.43, 9.569, 25.924], [3.808, 2.557, 24.425], [4.382, 2.459, 22.307], [6.858, 3.062, 15.189], [1.137, 9.082, 20.794], [5.532, 1.469, 15.131], [1.716, 0.342, 18.937], [6.47, 4.305, 25.531], [8.277, 0.592, 21.604], [9.066, 9.561, 24.443], [2.698, 7.809, 24.148], [4.753, 4.317, 21.614], [8.686, 2.475, 22.254], [9.091, 6.161, 22.291], [1.04, 5.053, 15.204], [1.812, 5.504, 19.095], [2.651, 8.063, 16.791], [4.667, 10.352, 14.198], [7.965, 9.264, 9.819], [4.225, 7.776, 20.173], [4.364, 7.87, 15.462], [2.292, 4.538, 13.879], [4.219, 2.721, 14.345], [6.662, 0.36, 12.368], [7.229, 2.499, 18.002], [7.328, 0.572, 15.007], [6.894, 7.409, 20.798], [10.239, 0.48, 14.311], [8.657, 8.923, 14.586], [4.65, 5.333, 14.577], [8.217, 4.715, 17.061], [8.664, 7.419, 15.574], [3.632, 9.488, 17.74], [1.647, 8.181, 18.394], [7.655, 7.477, 19.107], [5.731, 7.283, 11.36], [8.283, 3.104, 16.338], [0.392, 0.653, 15.97], [9.193, 0.342, 19.867], [3.582, 8.956, 13.879], [3.132, 0.993, 17.872], [9.82, 3.659, 14.741], [10.282, 3.986, 20.623], [9.178, 9.639, 12.092], [5.294, 6.213, 16.091], [1.779, 6.68, 15.656], [1.319, 6.498, 21.81], [6.882, 8.164, 12.28], [5.083, 1.109, 17.071], [8.35, 0.19, 13.441], [2.197, 9.202, 15.266], [1.352, 4.97, 20.787], [4.23, 7.646, 12.6], [6.398, 6.508, 18.006], [2.218, 1.266, 16.263], [1.717, 4.23, 16.665]]}, "structure_after_r2SCAN": {"cell_angstrom": [10.5, 10.5, 31.0], "elements": "O Si O O O O O O Si Si O O O Si O O O Si O O Si O O O Si Si O Si Si Si Si O O O O O O Si Si O Si O Si O O O O O Si Si O O O Si O O O Si O O Si O Si O O Si Si O O O O O Hf O O O Hf O O O O O O O O O Hf O Hf O O O O O O O Hf O O O O O Hf O Hf O O O Hf O Hf Hf Hf O O O Hf O Hf Hf O O O Hf Hf O Hf O Hf O O Hf O O O Hf O Hf Hf Hf O Hf O O Nb O Nb O O O O O O O O O O O O O O Nb O O Nb Nb Nb Nb O Nb Nb O O O Nb O O O O Nb O Nb O O O O", "tags": "110000110001111101010001101100011000100010010101110001001001010101101000212111222211222212122122111221111212222212121111211221222122111112122111111111111111111111111111111111111111111111", "positions_angstrom": [[8.532, 4.502, 12.46], [0.798, 1.118, 9.104], [7.84, 9.416, 5.502], [8.157, 5.403, 7.291], [1.144, 0.239, 5.749], [3.814, 4.537, 5.489], [5.556, 9.437, 10.395], [6.469, 1.25, 9.964], [5.002, 1.686, 6.024], [2.759, 5.348, 6.452], [5.724, 2.92, 5.278], [10.113, 6.039, 14.497], [4.188, 0.855, 11.306], [2.609, 0.481, 11.447], [6.741, 5.651, 11.267], [6.434, 7.375, 9.401], [7.448, 3.324, 8.8], [8.349, 5.488, 11.195], [1.737, 1.59, 7.871], [2.474, 9.719, 12.435], [8.158, 5.497, 5.664], [0.932, 2.723, 5.551], [3.029, 6.828, 5.87], [9.023, 4.978, 9.782], [8.998, 8.467, 10.881], [9.995, 9.21, 8.554], [10.299, 8.449, 9.941], [1.336, 3.044, 11.185], [6.322, 9.556, 6.068], [4.019, 7.942, 6.486], [8.679, 4.283, 8.342], [4.565, 5.679, 9.984], [8.965, 6.964, 11.461], [1.177, 5.092, 6.351], [6.14, 9.698, 7.686], [0.122, 8.522, 5.506], [0.404, 3.843, 12.213], [4.744, 5.787, 8.348], [5.435, 4.437, 5.733], [9.903, 0.354, 8.604], [4.071, 4.215, 10.586], [5.652, 0.36, 5.408], [0.051, 3.935, 6.129], [4.558, 4.098, 12.095], [9.838, 3.474, 7.523], [4.868, 3.225, 9.626], [8.956, 8.503, 7.542], [1.806, 0.229, 10.052], [9.558, 3.408, 13.016], [6.094, 2.441, 8.935], [4.578, 7.365, 7.923], [5.369, 8.294, 5.654], [9.338, 4.465, 5.175], [6.544, 8.963, 9.118], [8.583, 6.984, 5.264], [2.973, 9.179, 6.395], [0.414, 2.418, 10.001], [1.333, 9.26, 6.352], [5.412, 1.902, 7.57], [2.475, 3.997, 10.546], [9.041, 8.372, 5.92], [1.984, 1.846, 12.063], [1.845, 1.586, 6.251], [3.931, 6.365, 17.194], [5.596, 4.886, 7.295], [4.127, 4.058, 13.644], [5.739, 0.434, 11.16], [3.397, 1.702, 5.842], [8.993, 1.92, 12.765], [3.217, 5.222, 8.035], [0.969, 8.95, 7.909], [6.674, 5.241, 5.034], [6.725, 7.771, 25.212], [5.415, 4.399, 16.775], [10.681, 6.032, 25.585], [4.628, 6.101, 21.991], [6.581, 0.54, 18.39], [6.753, 9.775, 21.704], [2.623, 9.529, 25.632], [5.428, 9.52, 25.581], [2.941, 4.273, 23.808], [10.722, 4.284, 23.622], [10.014, 1.822, 16.611], [8.429, 5.444, 19.278], [2.623, 6.023, 25.626], [8.197, 0.774, 23.821], [6.723, 0.772, 25.208], [7.869, 9.525, 25.638], [8.775, 4.382, 21.187], [10.728, 0.775, 23.625], [9.089, 7.395, 17.068], [10.673, 2.536, 25.576], [2.947, 0.774, 23.817], [4.093, 9.511, 21.757], [5.478, 7.765, 23.623], [8.2, 7.778, 23.827], [3.538, 4.395, 17.784], [2.956, 3.917, 20.903], [6.849, 1.305, 20.229], [5.471, 4.27, 23.615], [2.617, 2.528, 25.627], [4.714, 0.217, 19.372], [5.289, 0.638, 21.427], [4.923, 4.631, 19.268], [10.74, 9.636, 18.948], [10.73, 7.79, 23.632], [9.705, 7.981, 19.622], [8.194, 4.28, 23.815], [4.061, 6.022, 24.098], [7.864, 2.525, 25.627], [9.312, 6.028, 24.111], [1.474, 4.277, 25.205], [10.549, 7.81, 21.545], [5.476, 0.767, 23.62], [9.451, 9.465, 22.031], [5.426, 6.016, 25.577], [5.564, 7.898, 21.502], [7.111, 6.741, 15.056], [3.214, 9.121, 19.663], [6.824, 4.464, 18.456], [5.422, 2.523, 25.574], [7.346, 9.239, 18.383], [10.59, 9.646, 16.904], [1.479, 7.778, 25.215], [1.474, 0.777, 25.21], [6.87, 4.026, 20.615], [4.063, 9.524, 24.104], [7.869, 6.021, 25.636], [9.307, 2.529, 24.102], [3.691, 2.448, 18.208], [10.679, 9.536, 25.596], [4.058, 2.524, 24.097], [4.592, 2.41, 21.975], [7.091, 2.906, 14.873], [1.366, 9.156, 20.62], [5.806, 1.244, 14.64], [2.005, 0.286, 18.626], [6.719, 4.272, 25.203], [8.478, 0.578, 21.338], [9.316, 9.528, 24.116], [2.948, 7.776, 23.82], [4.954, 4.274, 21.306], [8.893, 2.458, 21.958], [9.34, 6.13, 21.968], [1.172, 4.821, 14.993], [1.964, 5.244, 18.665], [2.722, 7.803, 16.685], [4.651, 10.138, 14.116], [8.019, 9.255, 9.761], [4.475, 7.725, 19.862], [4.391, 7.676, 15.248], [2.55, 4.543, 13.743], [4.41, 2.605, 14.242], [6.563, 0.575, 12.563], [7.388, 2.424, 17.765], [7.679, 0.457, 15.008], [7.144, 7.34, 20.48], [10.511, 0.436, 14.134], [9.029, 8.849, 14.427], [4.966, 5.225, 14.373], [8.371, 4.606, 16.731], [8.919, 7.238, 15.259], [3.812, 9.304, 17.482], [1.837, 8.075, 18.312], [7.966, 7.392, 18.805], [5.766, 7.288, 11.349], [8.418, 2.946, 16.126], [0.601, 0.539, 15.856], [9.416, 0.415, 19.612], [3.532, 8.79, 13.757], [3.473, 0.784, 17.478], [9.983, 3.513, 14.608], [10.463, 3.911, 20.306], [9.174, 9.636, 11.956], [5.515, 6.172, 15.904], [1.669, 6.427, 15.831], [1.568, 6.513, 21.307], [6.87, 8.185, 12.324], [5.382, 0.862, 16.668], [8.693, 0.133, 13.454], [2.173, 8.921, 15.135], [1.536, 4.9, 20.41], [4.173, 7.511, 12.437], [6.6, 6.45, 17.717], [2.436, 1.077, 15.943], [1.949, 3.894, 16.335]]}, "run_times": ["melt and quench of 2 cells with the learned potential PET-MAD, 64 runs (186 atoms): 3,165 to 6,610 s each on 4 vCPUs (AMD EPYC, Intel Xeon).", "r²SCAN relaxation, 128 runs (186 atoms): 113 to 1,153 s each on 16 vCPUs (AMD EPYC, Intel Xeon).", "HSE06 single point, 4 runs (186 atoms): 591 to 1,228 s each on 16 vCPUs (AMD EPYC, Intel Xeon)."]}